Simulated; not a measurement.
{"formula": "La3MgBi5", "space_group": "P6_3/mcm", "property": "vacancy", "of": {"defect": "Bi vacancy", "site": ["Bi", "4d", "1/3", "2/3", 0], "charge": 0}, "method": {"name": "r²SCAN+rVV10 supercell, relaxed in a fixed cell", "program": "dft", "known_error": "In 25 pure metals the vacancy's energy was 0.3 eV from the measured one on average and up to 1.1 eV off; no alloy or metallic compound was checked, and of magnetic compounds only two oxides, whose O vacancies were 0.3 and 0.9 eV too high."}, "notes": ["It is in a supercell of 54 atoms that repeats every 9.8 Å.", "Its cell was run without spin, so no moment was looked for.", "In the compound the chemical potential of Bi is at most its element's, and wherever it is lower, the vacancy costs less by as much.", "An element's sites are numbered in the order in which the structure lists them.", "The values leave out spin–orbit coupling."], "structure": {"cell": {"a": 9.807, "c": 6.537}, "sites": [["La", "6g", 0.38, 0, 0.25], ["Mg", "2b", 0, 0, 0], ["Bi", "4d", "1/3", "2/3", 0], ["Bi", "6g", 0.7349, 0, 0.25]], "relaxed_in": "r²SCAN+rVV10", "starting_structure": "a calculated one from the Materials Project"}, "values": {"formation_energy_with_its_atom_put_in_its_element_eV": 0.91, "the_same_with_no_atom_moved_eV": 1.23, "element_as": "rhombohedral Bi (space group R-3m)", "change_of_net_moment_muB": null}, "ground_state": {"method": "r²SCAN+rVV10", "program": "dft", "energy_above_hull_meV_per_atom": 46, "magnetic_order": "none"}, "notes_on_the_results": {"notes": ["Of the sites that DFT relaxed, the cheapest is Bi1.", "Relaxing moves the nearest atoms: 2 Bi by 0.08 Å inwards; 6 La by 0.18 Å outwards.", "A learned potential (PET-OMat) gave DFT its first guesses, and found no other low minimum by pushing the atoms around this vacancy. Also relaxed: Bi2, 0.06 eV higher (its largest move is La's 0.16 Å)."]}, "run_times": {"this_property": ["The learned potential PET-OMat, relaxations of a supercell with a vacancy (53 atoms, 2 defect positions): 36 s on 16 vCPUs (AMD EPYC).", "r²SCAN+rVV10 relaxation in a fixed cell, 2 runs (18 k-points, 4 steps): 38 s (54 atoms) and 56 s (53 atoms) on 16 vCPUs (AMD EPYC).", "r²SCAN+rVV10 relaxation in a fixed cell (53 atoms, 18 k-points, 4 steps): 7 s on one H100 GPU.", "r²SCAN+rVV10 single point, 4 runs: from 27 s (18 atoms, 54 k-points) to 1.9 min (53 atoms, 18 k-points) on 4 vCPUs, summing to 4.9 min.", "r²SCAN+rVV10 single point, 2 runs (53 atoms, 108 k-points): 1.9 to 3.0 min each on 16 vCPUs (AMD EPYC).", "Together these used 2.2 vCPU-hours and 7 s of an H100.", "Its runs, timed or not, include those on the perfect crystal, but not any shared ones behind its element's energy."]}}